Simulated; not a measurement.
{"formula": "AuAlS2", "space_group": "Ibam", "property": "band gap", "method": {"name": "HSE06, without phonons or spin–orbit coupling, but for the values that name the coupling", "program": "dft", "known_error": "In our tests on 150 semiconductors to which it gave 1 to 4 eV, HSE06 missed the measured gap by 0.3 eV on average, and was up to about 1 eV too narrow in ionic ones."}, "notes": ["The change that spin–orbit coupling makes to the gap is from HSE06 made self-consistent with it.", "In our tests on 16 gaps under 4 eV, HSE06 with the coupling was 0.2 eV narrower than measured on average, and it can be 1 eV narrower in an ionic crystal.", "Coordinates of k are in the reciprocal axes of the conventional cell."], "structure": {"cell": {"a": 6.362, "b": 8.949, "c": 5.991}, "sites": [["Au", "4c", 0, 0, 0], ["Al", "4b", 0.5, 0, 0.25], ["S", "8j", 0.1879, 0.362, 0]], "relaxed_in": "r²SCAN+rVV10", "starting_structure": "a calculated one from the Alexandria database"}, "values": {"band_gap_eV": 2.04, "gap_type": "indirect", "valence_top_at": "zone-boundary point k = (0, 1, 0)", "conduction_bottom_at": "Γ", "least_direct_gap_eV": 2.44, "least_direct_gap_at": "zone-boundary point k = (0, 1, 0)", "band_gap_with_spin_orbit_eV": 1.81, "least_direct_gap_with_spin_orbit_eV": 2.19}, "ground_state": {"method": "r²SCAN+rVV10", "program": "dft", "energy_above_hull_meV_per_atom": 47, "band_gap_eV": 1.63, "band_gap_with_spin_orbit_eV": 1.38, "magnetic_order": "none"}, "notes_on_the_results": {"notes": ["The remaining notes are on the crystal's structure and ground state.", "The crystal lies 47 meV per atom above another structure of this formula, one from OQMD in space group R-3m."]}, "run_times": {"this_property": ["HSE06 single point with band energies, 2 runs (8 atoms, bands at 1 k-point): 7 s (3×3×3 k-mesh) and 11 s (4×4×4 k-mesh) on 16 vCPUs (AMD EPYC).", "HSE06+SOC single point with band energies (8 atoms, 3×3×3 k-mesh, bands at 1 k-point): 31 s on 16 vCPUs (AMD EPYC).", "Together these used 13 vCPU-minutes."]}}